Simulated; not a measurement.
{"formula": "YTa3C4", "space_group": "Cmmm", "property": "relaxed structure and formation energy", "method": {"name": "r²SCAN", "program": "dft", "known_error": "On alloys and other crystals with few anions or none in our tests, it missed measured formation enthalpies by 0.05 eV per atom and volumes by 1.5% on average. Its competing phases and elements may have used one too. Put on one zero, their energies agreed within 0.13 meV per atom in nine of ten, but about one magnetic run in fifty ended in another state."}, "notes": ["A learned potential took the relaxation's first steps, and DFT finished it. No distortion of lower symmetry was looked for, except any that an order of spins or orbitals brings, so the crystal may be unstable against one.", "The values with spin–orbit coupling rest on a further run, with no atom moved. All the others leave it out.", "The hull is built from a list of measured and predicted phases of these elements, in the same method. Most of those were relaxed by a learned potential and then loosely by DFT, which in a few left the potential's cell as it was.", "In our tests the cohesive energies of 22 transition metals missed by 0.4 eV per atom on average, and a compound carries its elements' errors in proportion.", "The states at the Fermi level are averaged over about 0.1 eV.", "A label such as Ta1 counts that element's sites, in the structure's order.", "The formation energy is relative to hcp Y (ferromagnetic in r²SCAN, unlike the real metal; the moments lower that metal by about 40 meV per Y atom), bcc Ta and graphite.", "Our list of phases has no other structure of this formula, so none was compared."], "values": {"formation_energy_eV_per_atom": -0.638, "energy_above_hull_meV_per_atom": 35, "cohesive_energy_eV_per_atom": 7.94, "band_gap_eV": 0.0, "states_at_fermi_level_per_eV_per_atom": 0.27, "unenhanced_sommerfeld_coefficient_mJ_per_K2_per_mol_of_atoms": 0.65, "density_g_per_cm3": 11.74, "volume_Å3_per_atom": 12.02, "magnetic_order": "none", "formation_energy_with_spin_orbit_eV_per_atom": -0.632, "band_gap_with_spin_orbit_eV": 0.0, "states_at_fermi_level_with_spin_orbit_per_eV_per_atom": 0.28, "dimensions_of_bonding": 3, "is_polar": false, "nearest_neighbours_Å": {"Ta–C": 2.2, "Y–C": 2.37}, "neighbours": {"Y": "6 C (2 at 2.37 and 4 at 2.39 Å), 2 Y at 3.22 Å and 10 Ta (8 at 3.24 and 2 at 3.26 Å) [YC₆ octahedron, angles 85 to 95°]", "Ta1": "6 C (4 at 2.20 and 2 at 2.21 Å), 10 Ta (2 at 3.22 and 8 at 3.24 Å) and 2 Y at 3.26 Å [TaC₆ octahedron, angles 86 to 94°]", "Ta2": "6 C at 2.29 Å, 8 Ta (2 at 3.22, 4 at 3.24 and 2 at 3.26 Å) and 4 Y at 3.24 Å [TaC₆ octahedron, angles 86 to 94°]", "C1": "4 Ta (2 at 2.20 and 2 at 2.29 Å) and 2 Y at 2.39 Å", "C2": "5 Ta (1 at 2.21 and 4 at 2.29 Å) and 1 Y at 2.37 Å"}, "lowest_mixture_of_other_formulas": [{"formula": "YTa2C3", "space_group": "P-3m1", "share_of_atoms": 0.75, "formation_energy_eV_per_atom": -0.668, "structure_is_from": "our own calculations"}, {"formula": "TaC", "space_group": "Fm-3m", "share_of_atoms": 0.25, "formation_energy_eV_per_atom": -0.688, "structure_is_from": "the Materials Project"}], "energy_above_that_mixture_meV_per_atom": 35}, "structure": {"cell": {"a": 6.523, "b": 9.151, "c": 3.222}, "sites": [["Y", "2a", 0, 0, 0], ["Ta", "2b", 0.5, 0, 0], ["Ta", "4f", 0.25, 0.25, 0.5], ["C", "4h", 0.27, 0, 0.5], ["C", "4i", 0, 0.2585, 0]], "relaxed_in": "r²SCAN", "before_relaxation": {"source": "a calculated one from the Alexandria database", "space_group": "Cmmm", "cell": {"a": 6.551, "b": 9.194, "c": 3.226}, "sites": [["Y", "2a", 0, 0, 0], ["Ta", "2b", 0.5, 0, 0], ["Ta", "4f", 0.25, 0.25, 0.5], ["C", "4h", 0.2698, 0, 0.5], ["C", "4i", 0, 0.2585, 0]]}}, "notes_on_the_results": {"notes": ["Through its 6 C, Y shares edges with 2 Y and 10 Ta, and corners with 6 Ta. Through its 6 C, Ta1 shares edges with 2 Y and 10 Ta, and corners with 6 Y. Through its 6 C, Ta2 shares edges with 4 Y and 8 Ta, and corners with 6 Ta (Ta–C–Ta 173 to 176°).", "The relaxed crystal is itself among the listed phases, one from Alexandria.", "No lower state came from starting with parallel spins."]}, "run_times": {"relaxation_and_ground_state": ["The learned potential PET-MAD, first guess at the structure, which DFT may not use (8 atoms): 18 s on 4 vCPUs (Intel Xeon).", "r²SCAN single point, 5 runs (8 atoms): from 6 s (336 k-points, light settings) to 15 s (960 k-points) on 4 vCPUs (AMD EPYC), summing to 54 s.", "r²SCAN relaxation, 2 runs (8 atoms): 8 s (384 k-points, 5 steps) and 11 s (960 k-points, 4 steps) on 16 vCPUs (AMD EPYC).", "r²SCAN single point with band energies (8 atoms, 432 k-points, bands at 336 k-points): 9 s on 16 vCPUs (AMD EPYC).", "r²SCAN single point with density of states (8 atoms, 225 k-points, 1,800-point k-mesh for the density of states): 12 s on 4 vCPUs (AMD EPYC).", "r²SCAN+SOC single point with density of states (8 atoms, 225 k-points, 1,800-point k-mesh for the density of states): 16 s on 16 vCPUs (AMD EPYC).", "Together these used 17 vCPU-minutes."]}}